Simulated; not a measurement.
{"formula": "Mn7ZnN2", "space_group": "P4/mmm", "property": "Bader charges", "method": {"name": "r²SCAN, with Bader's analysis of the density", "program": "our DFT code", "known_error": "In our tests on over 100 crystals, our DFT code's and VASP's mean charges of an element differed by 0.01 e in the median, and by about 0.3 e at most, in perchlorates, where our DFT code's match a calculation with all the electrons."}, "notes": ["Sites are numbered by element in the order of the structure's list, and are given only where an element's atoms differ by 0.05 e or more.", "A Bader charge is not an oxidation state: in a salt it's usually smaller, and in an alloy it also counts how the atoms share the space.", "Our own script averages the atoms' charges, and gives any maximum of the density on a bond between two like atoms of a non-metal or metalloid to those atoms.", "Electrons between the atoms, as in an electride, count as an atom's unless the density has a maximum there.", "The remaining notes are on the crystal's structure and ground state.", "r²SCAN can give a metal moments that are too large, or that the real one lacks, and can choose the wrong order.", "r²SCAN's large moments on Mn made several metals' volumes over 5% too large in our tests."], "structure": {"cell": {"a": 3.967, "c": 7.715}, "sites": [["Mn", "1a", 0, 0, 0], ["Mn", "1b", 0, 0, 0.5], ["Mn", "1c", 0.5, 0.5, 0], ["Mn", "4i", 0, 0.5, 0.2371], ["Zn", "1d", 0.5, 0.5, 0.5], ["N", "2g", 0, 0, 0.2471]], "relaxed_in": "r²SCAN", "starting_structure": "a calculated one, made by putting other elements into a structure from the Materials Project or the Crystallography Open Database and relaxing it with the learned potential PET-OMat"}, "values": {"mean_charges_e": {"Mn": 0.54, "Zn": -0.49, "N": -1.66}, "charges_of_unlike_sites_e": {"Mn1": 0.37, "Mn2": 0.75, "Mn3": 0.11, "Mn4": 0.65}, "mean_basin_volumes_Å3": {"Mn": 12.2, "Zn": 17.3, "N": 9.4}}, "ground_state": {"method": "r²SCAN", "program": "our DFT code", "energy_above_hull_meV_per_atom": 0, "magnetic_order": "ferrimagnetic"}, "run_times": {"this_property": ["Our DFT code, r²SCAN single point with Bader charges (10 atoms, 810 k-points, spin-polarised): 23 s on 16 vCPUs (AMD EPYC)."]}}